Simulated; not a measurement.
{"formula": "Cs3Pa2O5F2", "space_group": "I4/mmm", "property": "magnetic ground state among collinear orders", "method": {"name": "r²SCAN", "program": "dft", "known_error": "On compounds of Ce, Yb and the actinides in our tests, it told rightly whether a magnet has a net moment or is an antiferromagnet in 29 of 41, and gave moments to 30 of 43 that have no magnetic order. Its competing phases and elements may have used any of our builds. Put on one zero, their energies agreed within 0.13 meV per atom in nine of ten, but about one magnetic run in fifty ended in another state."}, "notes": ["The moments are spins alone, and a site's is that within a sphere whose radius is about 0.4 of its atom's shortest bond.", "The values with spin–orbit coupling rest on a further run, with no atom moved and the spins started along c. All the others leave it out.", "Few compounds of Pa have been made, so a missing competing phase is likelier than usual.", "A partly filled 5f shell has several states in r²SCAN, and a calculation can end in one that is up to 0.1 eV per atom above the lowest, with another gap and another ranking of the magnetic orders.", "The moments on protactinium are the spins alone, without the orbital moment, which opposes the spin and is usually as large or larger. The real moments on protactinium, and their order, may be quite different, or they may vanish.", "r²SCAN can give a metal moments that are too large, or that the real one lacks, and can choose the wrong order."], "caution": "Some of these results are doubtful; see the notes after them.", "values": {"magnetic_order": "antiferromagnetic", "kind_of_order_is_decided_in_this_method": false, "net_moment_μB_per_formula_unit": 0.0, "site_moments_μB": {"Pa": [0.41, -0.41]}, "with_spin_orbit": {"sizes_of_spin_moments_μB": {"Pa": 0.35}}, "without_it_on_the_same_k_points": {"sizes_of_spin_moments_μB": {"Pa": 0.41}}, "list_of_orders": [{"order": "the ground state's order (spins opposed in 4/5 of the Pa–Pa pairs at 4.43 Å and half at 8.50 Å)", "energy_meV_per_magnetic_atom": -1.1}, {"order": "spins opposed in 3/5 of the Pa–Pa pairs at 4.43 Å and half at 8.50 Å", "energy_meV_per_magnetic_atom": -0.7}, {"order": "parallel spins", "energy_meV_per_magnetic_atom": 0}, {"order": "spins opposed in none of the Pa–Pa pairs at 4.43 Å and all at 8.50 Å", "energy_meV_per_magnetic_atom": 0.0}, {"order": "spins opposed in all of the Pa–Pa pairs at 4.43 Å and half at 8.50 Å", "energy_meV_per_magnetic_atom": 1.7}]}, "structure": {"cell": {"a": 4.426, "c": 24.673}, "sites": [["Cs", "2a", 0, 0, 0], ["Cs", "4e", 0, 0, 0.1885], ["Pa", "4e", 0, 0, 0.4102], ["O", "2b", 0, 0, 0.5], ["O", "8g", 0, 0.5, 0.0965], ["F", "4e", 0, 0, 0.3146]], "relaxed_in": "r²SCAN", "starting_structure": "a calculated one from the Alexandria database"}, "ground_state": {"method": "r²SCAN", "program": "dft", "energy_above_hull_meV_per_atom": 29}, "notes_on_the_results": {"notes": ["By their coarse meshes of k-points, the list's energies can be several meV off.", "The magnetic order is undecided, since the lowest states are too close to rank with confidence. One of them has a net moment of 1.0 μB per formula unit, and the values are for another. Spins are opposed in 4/5 of the Pa–Pa pairs at 4.43 Å and in half at 6.26 Å. The spins form alternating (110) layers, 3.1 Å apart. The pairs that O bridges at over 140° are Pa–O–Pa at 4.43 Å (172 to 180°), 4/5 opposed.", "This is the lowest state found from 13 collinear starts. The list's distances and energies, per Pa, are from rougher runs with fewer k-points, on the structure relaxed from parallel spins. With the full k-points, and relaxed only where that promised a gain, this state lies 1.1 meV per Pa below parallel spins. Relaxing this order promised next to no gain, so its structure is the one to which the parallel start relaxed. The list leaves out further states, from +2.6 up.", "r²SCAN puts the filled 5f levels of protactinium too high and the empty ones too low, which can close a gap. Such salts are usually insulators, so the real crystal may well have a gap."]}}